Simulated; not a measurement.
{"formula": "Cs3Sc2Cl9", "space_group": "R-3c", "property": "phonon spectrum", "method": {"name": "harmonic phonons by finite displacements in r²SCAN+rVV10", "program": "The DFT code for the forces and phonopy 4.13 for the interpolation, with our own scripts for the force constants and sums", "known_error": "In our tests of r²SCAN on insulators without moments, the highest optical frequency at Γ, without any longitudinal shift, was typically 1.3% from the measured one (91 crystals) and the entropy at 298 K 1.2% (62), with nine in ten within about 6 and 4%, but one soft polar mode was 30% too low."}, "notes": ["The force constants are from frozen waves at 4 distinct wavevectors, on a superlattice that is at least 18 Å across.", "The LO–TO splitting is from Born charges and ε∞ found by perturbation theory with r²SCAN.", "The optical frequencies at Γ are without the shift of the longitudinal modes.", "The sums over the modes are given whether or not the crystal survives to each temperature, and leave out anharmonicity and thermal expansion.", "An instability between the calculated wavevectors could be missed, as could a weak one to a uniform strain.", "The Debye temperature is that of a Debye spectrum with the same mean frequency, and can lie far from the usual one, which rests on the sound waves.", "The dispersion's lines are in the reciprocal axes of the conventional cell, and run from Γ up to the wave that doubles the primitive cell. A point with * is interpolated, which is least sure for the lowest branches, and can make a real mode imaginary. At ζ = 0 the longitudinal modes have their shift for that direction.", "Wavevectors q are in the reciprocal axes of the conventional cell.", "The remaining notes are on the crystal's structure and ground state.", "The gap of a halide in r²SCAN+rVV10 is typically 25 to 35% too narrow, by our tests."], "values": {"has_imaginary_modes": false, "highest_frequency_cm-1": 384, "optical_frequencies_at_gamma_cm-1": [44, 44, 44, 47, 47, 48, 48, 51, 51, 54, 54, 56, 56, 57, 61, 65, 65, 69, 75, 75, 76, 76, 79, 79, 83, 83, 84, 89, 89, 98, 98, 100, 107, 110, 111, 111, 111, 115, 123, 123, 128, 130, 130, 131, 131, 132, 133, 133, 136, 136, 149, 172, 172, 173, 173, 177, 177, 187, 187, 188, 188, 210, 210, 214, 214, 241, 250, 265, 268, 301, 307, 321, 321, 335, 335, 343, 343, 345, 351, 351, 353], "highest_longitudinal_frequency_at_gamma_cm-1": 384, "frequencies_at_zone_boundary_cm-1": {"q = (1/2, 0, 1/2)": [30, 30, 31, 31, 44, 44, 46, 46, 48, 48, 51, 51, 54, 54, 55, 55, 57, 57, 64, 64, 72, 72, 74, 74, 80, 80, 82, 82, 84, 84, 91, 91, 94, 94, 102, 102, 114, 114, 117, 117, 118, 118, 119, 119, 129, 129, 131, 131, 134, 134, 137, 137, 144, 144, 172, 172, 174, 174, 176, 176, 186, 186, 188, 188, 212, 212, 214, 214, 250, 250, 266, 266, 308, 308, 321, 321, 332, 332, 342, 342, 349, 349, 371, 371], "q = (0, 1/2, 1)": [35, 36, 38, 38, 38, 39, 40, 46, 46, 47, 50, 52, 53, 54, 54, 55, 57, 60, 66, 69, 73, 73, 76, 76, 79, 79, 79, 79, 81, 82, 91, 91, 96, 96, 97, 102, 110, 111, 112, 114, 119, 123, 124, 129, 129, 129, 131, 131, 133, 135, 136, 136, 137, 150, 172, 172, 172, 174, 174, 178, 186, 186, 187, 188, 209, 209, 214, 220, 244, 257, 265, 266, 306, 314, 318, 323, 324, 335, 342, 343, 348, 353, 355, 381], "q = (0, 0, 3/2)": [37, 37, 37, 37, 47, 47, 47, 47, 47, 47, 51, 51, 52, 52, 52, 52, 53, 53, 68, 68, 74, 74, 74, 74, 79, 79, 79, 79, 81, 81, 93, 93, 93, 93, 94, 94, 117, 117, 119, 119, 119, 119, 119, 119, 132, 132, 132, 132, 134, 134, 134, 134, 146, 146, 173, 173, 173, 173, 174, 174, 186, 186, 186, 186, 213, 213, 213, 213, 252, 252, 266, 266, 313, 313, 321, 321, 321, 321, 352, 352, 359, 359, 359, 359]}, "dispersion_cm-1": {"(ζ, 0, 0)": {"ζ = 0": [0, 0, 0, 44, 44, 44, 47, 47, 48, 48, 51, 51, 54, 54, 56, 56, 57, 61, 65, 65, 69, 75, 75, 76, 79, 79, 83, 83, 84, 89, 89, 91, 98, 100, 100, 107, 110, 111, 111, 111, 115, 123, 123, 128, 130, 130, 131, 131, 132, 133, 133, 136, 137, 149, 172, 172, 173, 175, 177, 177, 187, 187, 188, 188, 210, 210, 214, 215, 241, 250, 265, 268, 301, 307, 321, 321, 335, 335, 343, 345, 351, 351, 353, 384], "ζ = 3/4*": [31, 33, 34, 40, 43, 43, 45, 45, 47, 50, 50, 52, 52, 53, 54, 55, 56, 58, 63, 70, 72, 72, 75, 77, 77, 79, 80, 81, 81, 82, 90, 91, 95, 97, 97, 101, 111, 112, 112, 114, 118, 123, 124, 129, 129, 130, 131, 132, 133, 134, 135, 135, 136, 150, 172, 172, 173, 173, 174, 178, 186, 186, 187, 187, 210, 212, 213, 216, 244, 258, 266, 267, 306, 317, 318, 322, 328, 331, 342, 349, 350, 354, 357, 375], "ζ = 3/2": [35, 36, 38, 38, 38, 39, 40, 46, 46, 47, 50, 52, 53, 54, 54, 55, 57, 60, 66, 69, 73, 73, 76, 76, 79, 79, 79, 79, 81, 82, 91, 91, 96, 96, 97, 102, 110, 111, 112, 114, 119, 123, 124, 129, 129, 129, 131, 131, 133, 135, 136, 136, 137, 150, 172, 172, 172, 174, 174, 178, 186, 186, 187, 188, 209, 209, 214, 220, 244, 257, 265, 266, 306, 314, 318, 323, 324, 335, 342, 343, 348, 353, 355, 381]}, "(ζ, ζ, 0)": {"ζ = 0": [0, 0, 0, 44, 44, 44, 47, 47, 48, 48, 51, 51, 54, 54, 56, 56, 57, 61, 65, 65, 69, 75, 75, 76, 79, 79, 83, 83, 84, 89, 89, 91, 98, 100, 100, 107, 110, 111, 111, 111, 115, 123, 123, 128, 130, 130, 131, 131, 132, 133, 133, 136, 137, 149, 172, 172, 173, 175, 177, 177, 187, 187, 188, 188, 210, 210, 214, 215, 241, 250, 265, 268, 301, 307, 321, 321, 335, 335, 343, 345, 351, 351, 353, 384], "ζ = 1/3*": [26, 30, 39, 39, 40, 42, 43, 46, 47, 50, 51, 51, 54, 55, 55, 56, 56, 59, 61, 66, 71, 71, 74, 76, 78, 80, 80, 82, 85, 86, 90, 91, 95, 97, 98, 104, 110, 111, 112, 114, 116, 123, 123, 128, 129, 129, 131, 131, 133, 134, 135, 136, 137, 150, 171, 172, 173, 174, 174, 178, 186, 186, 187, 188, 209, 211, 214, 218, 244, 255, 265, 267, 304, 312, 320, 324, 325, 332, 341, 343, 350, 355, 356, 382], "ζ = 1/2": [35, 36, 38, 38, 38, 39, 40, 46, 46, 47, 50, 52, 53, 54, 54, 55, 57, 60, 66, 69, 73, 73, 76, 76, 79, 79, 79, 79, 81, 82, 91, 91, 96, 96, 97, 102, 110, 111, 112, 114, 119, 123, 124, 129, 129, 129, 131, 131, 133, 135, 136, 136, 137, 150, 172, 172, 172, 174, 174, 178, 186, 186, 187, 188, 209, 209, 214, 220, 244, 257, 265, 266, 306, 314, 318, 323, 324, 335, 342, 343, 348, 353, 355, 381]}, "(0, 0, ζ)": {"ζ = 0": [0, 0, 0, 44, 44, 44, 47, 47, 48, 48, 51, 51, 54, 54, 56, 56, 57, 61, 65, 69, 74, 75, 75, 76, 76, 79, 79, 83, 83, 84, 89, 89, 98, 98, 100, 107, 110, 111, 111, 111, 115, 123, 123, 128, 130, 130, 131, 131, 133, 133, 136, 136, 138, 149, 172, 172, 173, 173, 177, 177, 187, 187, 188, 188, 210, 210, 214, 214, 250, 262, 265, 268, 307, 321, 321, 335, 335, 342, 343, 343, 345, 351, 351, 353], "ζ = 3/4*": [23, 23, 39, 40, 41, 41, 46, 46, 48, 50, 50, 53, 53, 53, 55, 55, 55, 55, 68, 73, 73, 73, 73, 76, 76, 78, 78, 81, 82, 82, 91, 91, 94, 94, 99, 101, 112, 114, 114, 115, 118, 122, 122, 124, 130, 130, 131, 131, 134, 134, 136, 136, 139, 149, 172, 172, 173, 173, 174, 179, 186, 186, 187, 187, 211, 211, 214, 214, 244, 261, 266, 266, 306, 319, 319, 330, 331, 331, 342, 342, 351, 353, 363, 363], "ζ = 3/2": [37, 37, 37, 37, 47, 47, 47, 47, 47, 47, 51, 51, 52, 52, 52, 52, 53, 53, 68, 68, 74, 74, 74, 74, 79, 79, 79, 79, 81, 81, 93, 93, 93, 93, 94, 94, 117, 117, 119, 119, 119, 119, 119, 119, 132, 132, 132, 132, 134, 134, 134, 134, 146, 146, 173, 173, 173, 173, 174, 174, 186, 186, 186, 186, 213, 213, 213, 213, 252, 252, 266, 266, 313, 313, 321, 321, 321, 321, 352, 352, 359, 359, 359, 359]}}, "density_of_states": {"bin_width_cm-1": 20, "percent_of_modes": [0, 4, 16, 10, 10, 8, 13, 2, 7, 5, 5, 0, 2, 2, 0, 3, 4, 5, 2, 0]}, "mean_frequency_cm-1": 147, "mean_frequency_by_element_cm-1": {"Cs": 54, "Sc": 236, "Cl": 158}, "debye_temperature_of_the_mean_frequency_K": 281, "widest_gap_cm-1": 33, "branch_groups": [{"branches": 54, "range_cm-1": [0, 150], "kinetic_energy_percent": {"Cl": 59, "Cs": 33}}, {"branches": 6, "range_cm-1": [171, 179], "kinetic_energy_percent": {"Cl": 82, "Sc": 18}}, {"branches": 4, "range_cm-1": [186, 188], "kinetic_energy_percent": {"Cl": 100}}, {"branches": 4, "range_cm-1": [209, 220], "kinetic_energy_percent": {"Cl": 96}}, {"branches": 4, "range_cm-1": [241, 268], "kinetic_energy_percent": {"Cl": 81, "Sc": 19}}, {"branches": 12, "range_cm-1": [301, 384], "kinetic_energy_percent": {"Sc": 50, "Cl": 50}}], "zero_point_energy_meV_per_atom": 27.3, "vibrational_free_energy_meV_per_atom": {"50 K": 26, "100 K": 20, "200 K": -5, "298 K": -42, "600 K": -196, "1000 K": -459}, "vibrational_entropy_J_per_K_mol_atoms": {"50 K": 7.0, "100 K": 16.8, "200 K": 30.7, "298 K": 39.8, "600 K": 56.7, "1000 K": 69.4}, "isochoric_heat_capacity_J_per_K_mol_atoms": {"50 K": 10.6, "100 K": 17.4, "200 K": 22.2, "298 K": 23.6, "600 K": 24.6, "1000 K": 24.8}, "isochoric_specific_heat_at_298_K_J_per_g_K": 0.409, "mean_on_site_force_constant_N_per_m": {"Cs": 26, "Sc": 182, "Cl": 66}, "rms_displacement_along_one_axis_at_298_K_Å": {"Cs": 0.158, "Sc": 0.124, "Cl": 0.149}, "rms_displacement_along_one_axis_at_0_K_Å": {"Cs": 0.051, "Sc": 0.05, "Cl": 0.064}, "rms_displacement_by_axis_at_298_K_Å": {"Cs": {"c": 0.171, "perpendicular to c": 0.152}, "Sc": {"c": 0.126, "perpendicular to c": 0.123}, "Cl": {"c": 0.152, "perpendicular to c": 0.148}}}, "structure": {"cell": {"a": 12.598, "c": 17.848}, "sites": [["Cs", "18e", 0.339, 0, 0.25], ["Sc", "12c", 0, 0, 0.1518], ["Cl", "18e", 0.847, 0, 0.25], ["Cl", "36f", 0.0035, 0.1694, 0.4118]], "relaxed_in": "r²SCAN+rVV10", "starting_structure": "a measured one from the Crystallography Open Database"}, "ground_state": {"method": "r²SCAN+rVV10", "program": "dft", "energy_above_hull_meV_per_atom": 0, "magnetic_order": "none"}, "notes_on_the_results": {"notes": ["The zone's boundary is listed only where a wave doubles the cell. The softest mode there has 63% of its kinetic energy on Cs and 29% on Cl, and moves the atoms mostly along c. Cs moves furthest."]}, "run_times": {"this_property": ["r²SCAN+rVV10 single point (28 atoms, 16 k-points): 30 s on 4 vCPUs (AMD EPYC).", "r²SCAN+rVV10 single point, 68 runs: from 15 s (28 atoms, 16 k-points) to 45 s (56 atoms, 8 k-points) on 16 vCPUs (AMD EPYC), summing to 29 min.", "r²SCAN DFPT permittivity and Born charges with their ground state (28 atoms, 3×3×3 k-mesh, further k-points of its own for the field's response): 31 s on 16 vCPUs (AMD EPYC).", "phonopy, phonon spectrum and thermal properties from given force constants (28 atoms): 4 s on 4 vCPUs (AMD EPYC).", "phonopy, phonon density of states from given force constants (28 atoms): 2 s on 4 vCPUs (AMD EPYC).", "phonopy, phonon dispersion from given force constants (28 atoms): 2 s on 4 vCPUs (AMD EPYC).", "Together these used 7.8 vCPU-hours."]}}